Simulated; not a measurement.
{"formula": "LiCrV2O7", "space_group": "C2", "property": "Bader charges", "method": {"name": "r²SCAN+U (U = 1 eV on Cr and 1 eV on V), with Bader's analysis of the density", "program": "our DFT code", "known_error": "In our tests on over 100 crystals, our DFT code's and VASP's mean charges of an element differed by 0.01 e in the median, and by about 0.3 e at most, in perchlorates, where our DFT code's match a calculation with all the electrons."}, "notes": ["Sites are numbered by element in the order of the structure's list, and are given only where an element's atoms differ by 0.05 e or more.", "A Bader charge is not an oxidation state: in a salt it's usually smaller, and in an alloy it also counts how the atoms share the space.", "Our own script averages the atoms' charges, and gives any maximum of the density on a bond between two like atoms of a non-metal or metalloid to those atoms.", "The remaining notes are on the crystal's structure and ground state.", "In our tests on oxides, the gap in r²SCAN with a U missed measured ones by 0.5 eV on average, and was about as often too wide as too narrow.", "r²SCAN+U can choose the wrong magnetic order, or give one to a crystal that really has none."], "caution": "The crystal's structure or ground state is in some doubt; see the notes after the results.", "structure": {"cell": {"a": 6.917, "b": 8.048, "c": 4.798, "beta": 104.94}, "sites": [["Li", "2a", 0, 0, 0], ["Cr", "2a", 0, 0.3684, 0], ["V", "4c", 0.2089, 0.7234, 0.4111], ["O", "2b", 0, 0.8172, 0.5], ["O", "4c", 0.1094, 0.191, 0.275], ["O", "4c", 0.1383, 0.5378, 0.2674], ["O", "4c", 0.2382, 0.354, 0.8401]], "relaxed_in": "r²SCAN+U (U = 1 eV on Cr and 1 eV on V)", "starting_structure": "a calculated one from the Open Quantum Materials Database"}, "values": {"mean_charges_e": {"Li": 0.92, "Cr": 1.97, "V": 2.31, "O": -1.07}, "charges_of_unlike_sites_e": {"O1": -1.07, "O2": -1.11, "O3": -1.02, "O4": -1.09}, "mean_basin_volumes_Å3": {"Li": 3.6, "Cr": 7.6, "V": 7.3, "O": 14.8}}, "ground_state": {"method": "r²SCAN+U", "program": "our DFT code", "energy_above_hull_meV_per_atom": 0, "magnetic_order": "ferromagnetic", "kind_of_order_is_decided_in_this_method": false}, "notes_on_the_results": {"notes": ["The remaining notes are on the crystal's structure and ground state.", "The magnetic order is undecided, since the lowest states are too close to rank with confidence.", "The gap depends on the order: in r²SCAN+U and on the same k-points, another state, with opposed spins and no net moment, has a gap that is 0.38 eV wider."]}, "run_times": {"this_property": ["Our DFT code, r²SCAN+U single point with Bader charges (11 atoms, 288 k-points, spin-polarised): 30 s on 16 vCPUs (Intel Xeon)."]}}